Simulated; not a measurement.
{"formula": "AgBiSeS", "space_group": "P6_3mc", "property": "Raman spectrum", "method": {"name": "harmonic modes at Γ, from force constants by displacements in r²SCAN+rVV10, and Born charges and Raman tensors by perturbation theory in r²SCAN, with Placzek's formula for a powder's areas at 532 nm and 300 K, off resonance", "program": "The DFT code, with our own scripts for the modes, their symmetries and their areas", "known_error": "In our tests on 40 insulators, half of 110 measured Raman lines were met within 1.4%, and nine in ten within 7%; the line of largest area was the one that is measured strongest in 8 of 10 crystals (whose spectra we took from memory), and no efficiency was set against a measured one."}, "notes": ["Strongest means of largest area. Widths aren't calculated, and a narrow line may stand taller.", "A mode whose frequency is imaginary or zero has no Raman strength.", "Only a few kinds of bond are examined in naming a mode's motion, so it may also stretch others.", "Polar modes are given at their transverse frequencies, with only the Raman area that is scattered within about 15 cm⁻¹ of those. Their longitudinal and oblique waves scatter at other frequencies, and are left out of the lines, the total and the shares.", "A negative frequency is an imaginary one.", "The vibrations are calculated without spin–orbit coupling, which can shift them with such heavy atoms.", "Stability away from Γ wasn't calculated.", "The remaining notes are on the crystal's structure and ground state.", "r²SCAN+rVV10 puts Cu's and Ag's filled d levels too high, so such a compound's gap is typically 0.6 to 1.1 eV too narrow, and can close.", "With spin–orbit coupling a gap in r²SCAN+rVV10 is usually too narrow, so it needn't be nearer the real one than the gap without."], "caution": "Some of these results are doubtful; see the notes after them.", "values": {"lines_allowed_by_symmetry": 10, "strongest_line_cm-1": 102, "strongest_line_percent_of_area": 44, "strongest_line_efficiency_1e-9_per_cm_per_sr": 17000, "total_efficiency_1e-9_per_cm_per_sr": 39000, "lines": [{"frequency_cm-1": -4, "symmetry": "E2", "area_percent_of_strongest": null, "kinetic_energy_and_motion": "Bi 58%, Ag 28%"}, {"frequency_cm-1": 55, "symmetry": "E1", "area_percent_of_strongest": 6, "kinetic_energy_and_motion": "Ag 46%, Bi 44%"}, {"frequency_cm-1": 60, "symmetry": "E2", "area_percent_of_strongest": 3, "kinetic_energy_and_motion": "Ag 55%, Bi 36%"}, {"frequency_cm-1": 88, "symmetry": "E1", "area_percent_of_strongest": 3, "kinetic_energy_and_motion": "Se 50%, Ag 27%, S 17%"}, {"frequency_cm-1": 102, "symmetry": "E2", "area_percent_of_strongest": 100, "kinetic_energy_and_motion": "Se 69%, Ag 16%"}, {"frequency_cm-1": 116, "symmetry": "A1", "area_percent_of_strongest": 16, "kinetic_energy_and_motion": "Ag 71%, Bi 22%"}, {"frequency_cm-1": 148, "symmetry": "A1", "area_percent_of_strongest": 46, "kinetic_energy_and_motion": "Se 74%, Bi 26%"}, {"frequency_cm-1": 192, "symmetry": "E2", "area_percent_of_strongest": "<1", "kinetic_energy_and_motion": "S 82%"}, {"frequency_cm-1": 193, "symmetry": "E1", "area_percent_of_strongest": 8, "kinetic_energy_and_motion": "S 75%, Se 21%"}, {"frequency_cm-1": 293, "symmetry": "A1", "area_percent_of_strongest": 43, "kinetic_energy_and_motion": "S 92%; stretches Ag–S"}], "optical_modes_by_where_symmetry_allows_them": {"Raman": "4E2", "Raman and infrared": "3A1 + 3E1", "neither Raman nor infrared": "4B1"}, "mean_electronic_permittivity": 12.75}, "structure": {"cell": {"a": 4.143, "c": 13.876}, "sites": [["Ag", "2a", 0, 0, 0], ["Bi", "2b", "1/3", "2/3", 0.2227], ["Se", "2b", "1/3", "2/3", 0.5909], ["S", "2a", 0, 0, 0.3233]], "relaxed_in": "r²SCAN+rVV10", "starting_structure": "a calculated one from the Alexandria database"}, "ground_state": {"method": "r²SCAN+rVV10", "program": "dft", "energy_above_hull_meV_per_atom": 24, "magnetic_order": "none"}, "notes_on_the_results": {"notes": ["With a least direct gap of only 1.22 eV in r²SCAN+rVV10, the Raman strengths are rough, and in our test a gap of 1.2 eV gave ZnO the wrong strongest line. They grow fast as a gap narrows, so any error in the gap shows in them, and a laser of 2.33 eV that is near the real gap, or above it, gives other strengths, by resonance.", "The lowest frequency is too near zero to tell whether the crystal would distort, since for such a vibration a real one under 20 cm⁻¹ can't be told from an imaginary one."]}, "run_times": {"this_property": ["r²SCAN+rVV10 finite-difference Γ-point phonons with their ground state (8 atoms, 192 k-points): 37 s on 16 vCPUs (AMD EPYC).", "r²SCAN DFPT permittivity and Born charges with their ground state (8 atoms, 192 k-points, 676-point k-mesh for the density and further k-points of its own for the field's response): 82 s on 16 vCPUs (AMD EPYC).", "r²SCAN DFPT Raman tensors and χ⁽²⁾ with their ground state (8 atoms, 72 k-points, 1,280-point k-mesh for the density and further k-points of its own for the field's response): 5.5 min on 16 vCPUs (AMD EPYC).", "Together these used 2.0 vCPU-hours."]}}